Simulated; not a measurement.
{"formula": "Ca2In6Ga", "space_group": "Cmmm", "property": "Bader charges", "method": {"name": "r²SCAN, with Bader's analysis of the density", "program": "our DFT code", "known_error": "In our tests on over 100 crystals, our DFT code's and VASP's mean charges of an element differed by 0.01 e in the median, and by about 0.3 e at most, in perchlorates, where our DFT code's match a calculation with all the electrons."}, "notes": ["A Bader charge is not an oxidation state: in a salt it's usually smaller, and in an alloy it also counts how the atoms share the space.", "Our own script averages the atoms' charges, and gives any maximum of the density on a bond between two like atoms of a non-metal or metalloid to those atoms.", "Electrons between the atoms, as in an electride, count as an atom's unless the density has a maximum there."], "structure": {"cell": {"a": 8.756, "b": 15.085, "c": 3.551}, "sites": [["Ca", "4i", 0, 0.3331, 0], ["In", "4h", 0.3302, 0, 0.5], ["In", "8q", 0.1647, 0.1646, 0.5], ["Ga", "2a", 0, 0, 0]], "relaxed_in": "r²SCAN", "starting_structure": "a calculated one from the Alexandria database"}, "values": {"mean_charges_e": {"Ca": 1.3, "In": -0.43, "Ga": 0.0}, "mean_basin_volumes_Å3": {"Ca": 15.5, "In": 29.9, "Ga": 23.9}}, "ground_state": {"method": "r²SCAN", "program": "our DFT code", "energy_above_hull_meV_per_atom": 132, "magnetic_order": "none"}, "notes_on_the_results": {"notes": ["The remaining notes are on the crystal's structure and ground state.", "The crystal's structure is within 0.1 Å of space group P6/mmm."]}, "run_times": {"this_property": ["Our DFT code, r²SCAN single point with Bader charges (9 atoms, 420 k-points): 35 s on 4 vCPUs (Intel Xeon)."]}}